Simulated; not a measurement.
{"formula": "BiGeTe3", "space_group": "P-31m", "property": "electric field gradients and quadrupole couplings", "method": {"name": "r²SCAN+rVV10", "program": "dft", "known_error": "In our tests on 74 crystals, 83 quadrupole couplings of various elements lay typically 10% from the measured ones, and within 25% four times in five, though small ones can be far off."}, "notes": ["The gradients are for atoms at rest. Vzz is the tensor's principal value of largest size. A coupling is the size of eQVzz/h, for the isotope's tabulated quadrupole moment Q (Stone, IAEA, INDC(NDS)-0833, 2021, and for Bi arXiv:2503.19488). The gradients are calculated with harder PAW data than usual, which can change the gradients at elements other than Bi by about a tenth.", "Spin–orbit coupling is left out, which can move the gradients at and beside Bi and Te. In our tests it moved some heavy elements' by next to nothing, and Bi's in Bi₂Se₃ by over half.", "The remaining notes are on the crystal's structure and ground state.", "Without spin–orbit coupling, the gap in r²SCAN+rVV10 of a compound of Pb, Bi or Po can be far wider than the real one, as it is in PbTe and Bi₂Te₃.", "With spin–orbit coupling a gap in r²SCAN+rVV10 is usually too narrow, so it needn't be nearer the real one than the gap without."], "structure": {"cell": {"a": 7.359, "c": 7.258}, "sites": [["Bi", "2c", "1/3", "2/3", 0], ["Ge", "2e", 0, 0, 0.1661], ["Te", "6k", 0.3349, 0, 0.277]], "relaxed_in": "r²SCAN+rVV10", "starting_structure": "a calculated one, made by putting other elements into a structure from the Materials Project or the Crystallography Open Database and relaxing it with the learned potential PET-OMat"}, "values": {"sites": {"Bi": {"Vzz_1e21_V_per_m2": 7.87, "asymmetry": 0.0, "Vzz_axis": "along c", "isotope": "209Bi", "quadrupole_coupling_size_MHz": 80.3, "highest_NQR_line_MHz": 13.4}, "Ge": {"Vzz_1e21_V_per_m2": -4.38, "asymmetry": 0.0, "isotope": "73Ge", "quadrupole_coupling_size_MHz": 20.8, "highest_NQR_line_MHz": 3.46}, "Te": {"Vzz_1e21_V_per_m2": 37.4, "asymmetry": 0.23}}}, "ground_state": {"method": "r²SCAN+rVV10", "program": "dft", "energy_above_hull_meV_per_atom": 0, "magnetic_order": "none"}, "notes_on_the_results": {"notes": ["By Löwdin's projections, Bi's p orbital along the axis of Vzz holds 0.83 electrons, and the two across it 0.88 each on average. These counts move charge from anions to cations, so they compare only between sites with like neighbours, and to about 0.03 electron. So small an imbalance says little about the gradient."]}, "run_times": {"this_property": ["r²SCAN+rVV10 single point with electric field gradients (10 atoms, 5×5×5 k-mesh, 800 eV cutoff): 34 s on 4 vCPUs (AMD EPYC).", "r²SCAN+rVV10 single point (10 atoms, 5×5×5 k-mesh): 11 s on 4 vCPUs (AMD EPYC).", "Together these used 3.0 vCPU-minutes."]}}